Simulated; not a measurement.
{"formula": "Ba2Pd3AuIn4", "space_group": "P-4m2", "property": "optical response and colour of a metal", "method": {"name": "r²SCAN", "program": "dft", "known_error": "In our tests on 21 metals, its reflectance near 633 nm missed the measured one by 4 percentage points in the median, but by 19 to 28 in copper, TiN and AuAl₂, and in an earlier test by 38 in VN."}, "notes": ["The spectrum is that of independent particles, without local fields or spin–orbit coupling. The free electrons' damping isn't calculated, but taken as 0.1 eV. The transitions between bands are smeared by 0.1 eV, and their lifetimes, which would smooth peaks and dips, are left out.", "A reflectance is a flat surface's at normal incidence, and the colour is that of its mirror reflection in daylight. They and ε are means over polarisations. The film is free-standing and has that mean ε, and the sunlight is AM1.5G. The sphere is far smaller than the wavelength, and a value for a range is a mean over photon energy.", "The lowest plasmon is taken as the first energy at which ε₁ rises through zero with an ε₂ under 2, or under 5 if that zero is sharp. The strongest peak of energy loss can lie far higher. Over 8 eV ε₁ often grazes zero, so the plasmon can be many eV wide, and another zero could have counted. Its energy hasn't been tested against measurement."], "values": {"unscreened_plasma_energy_of_free_electrons_eV": 4.02, "least_unscreened_plasma_energy_over_polarisations_eV": 3.33, "polarisation_of_plasmon_and_onset": "across c", "lowest_plasmon_eV": 10.03, "interband_onset_eV": null, "reflectance_percent": {"450 nm": 47, "550 nm": 71, "633 nm": 71, "650 nm": 71}, "permittivity_at_633_nm": {"ε1": -14, "ε2": 14}, "interband_ε2": {"0.5 eV": 70, "0.75 eV": 40, "1 eV": 33, "1.25 eV": 32, "1.5 eV": 23, "2 eV": 13, "3 eV": 5.8, "5 eV": 5.0}, "plasmonic_quality_−ε1/ε2_at_633_nm": 0.99, "colour_CIELAB": {"L*": 87, "a*": -5, "b*": 18, "C*": 19}, "sunlight_absorbed_by_an_opaque_piece_percent": 33, "daylight_through_a_10_nm_film_percent": 39, "width_of_hyperbolic_range_eV": 0.0, "absorption_of_a_small_sphere_in_water_um2_per_um3": {"400 to 700 nm": 33, "700 to 1350 nm": 4.8}, "mean_interband_ε2_from_800_to_2500_nm": 37}, "structure": {"cell": {"a": 4.898, "c": 10.495}, "sites": [["Ba", "2g", 0, 0.5, 0.2397], ["Pd", "1a", 0, 0, 0], ["Pd", "2g", 0, 0.5, 0.6201], ["Au", "1b", 0.5, 0.5, 0], ["In", "1c", 0.5, 0.5, 0.5], ["In", "1d", 0, 0, 0.5], ["In", "2g", 0, 0.5, 0.8777]], "relaxed_in": "r²SCAN", "starting_structure": "a calculated one from the Alexandria database"}, "ground_state": {"method": "r²SCAN", "program": "dft", "energy_above_hull_meV_per_atom": 22, "magnetic_order": "none"}, "notes_on_the_results": {"notes": ["The free electrons' plasma energy is 4.02 eV (4.3 across c and 3.3 along c). The plasmon is given for light polarised across c, where the crystal conducts best. With the transitions between bands, the lowest plasmon lies at 10.03 eV, where that polarisation's ε₁ rises through zero and ε₂, with the free electrons' part, is 1.2.", "For light polarised across c, the ε₂ of the transitions between bands is already over 1 at 0.3 eV, the lowest energy that is looked at, so no onset is given. A clear window, in which it stays under 1 just above the plasmon, is looked for only where the plasmon lies under 5 eV.", "The absorption of a small sphere of it in water has no strong, clear peak between 0.5 and 5 eV, but rises to 71 μm² per μm³ by 5 eV. The sphere's plasmon needs ε₁ near −3.5 and a small ε₂.", "From 4.57 eV to 5.39 eV, ε₁ is negative for one polarisation and positive for another, and that is the widest of several such stretches. But to count as hyperbolic it has to be larger in size than ε₂ in both, and no such range is 0.05 eV wide. Within that stretch it comes nearest at 5.15 eV, where ε is −0.66 + 4.9i across c and 0.70 + 5.3i along c."]}, "run_times": {"this_property": ["r²SCAN single point with independent-particle optics (10 atoms, 294 k-points, 147-point k-mesh for the optics, 171 bands, k·p interpolation between the k-points): 2.4 min on 4 vCPUs (AMD EPYC)."]}}